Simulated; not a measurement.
{"fragment": "C", "formula": "C", "covered_by": "CO*, 10 in the cell, or 8.6 a nm²", "face": "NiSi(111)", "about": "Part of a network of reactions for the thermal atomic layer deposition of NiSi on itself. The slab was cut from the crystal at rev-vdW-DF2's lattice (a = 5.156, b = 3.364, c = 5.600 Å), and is 8.2 Å thick, with its lowest 57% of atoms held and Ni and Si outermost. In rev-vdW-DF2 it had the lowest surface energy, by only 1 to 3%, of 39 endings of 9 low-index faces that aren't polar, each in its smallest cell, at chemical potentials midway between those of the film's equilibria with its two neighbouring solids. In rev-vdW-DF2's tests of this slab with Cl, CO and an adatom, a finer k-mesh than the energies' moved an energy of adsorption by up to 0.01 eV (0.8%), a wider cell (where the site was the same) by 0.009 eV (0.7%), and more held layers by 0.03 eV (2.3%), where the percentages are of those energies' mean size.", "method": "Plane-wave PAW DFT in our DFT code. rev-vdW-DF2 made the structures and vibrations, from starts that learned potentials proposed, and r²SCAN+rVV10, optB88-vdW and RPBE are single points on those structures. optB88-vdW is close kin to rev-vdW-DF2, so their agreement shows little. RPBE has no dispersion, so it binds large fragments too weakly, to the slab and to each other. A star marks what is adsorbed. Energies are electronic, with no zero-point energy unless they say so. PET-MAD ran with D3 dispersion. The slab is Ni42Si48, with its lowest 51 atoms held, in a cell of 1.16 nm² by 25 Å, with a dipole correction. Its k-mesh is 2×2 shifted for structures and 3×3 shifted for energies, which are extrapolated from a Gaussian smearing of 0.2 eV. Each energy had a search for lower electronic states. rev-vdW-DF2's also tested for a magnet, and the other methods have spin only where it found one. In a bond or a structure the slab's atoms are marked (s) and the layer's (l), and z is from the slab's highest atom under the layer alone. Atoms count as bonded within 1.22 times the sum of their covalent radii plus 0.1 Å, and hollows of different stacking aren't told apart. Wavenumbers are with the slab held still, so by the reduced mass the stretch of a bond to one of its atoms is too low, by up to about half where that atom is much the lighter. The layer is held still too, so the stretch of a heavy atom's bond to one of its light atoms can be several times too low. The layer's copies are spectators, and whatever the equation names is added to them. Every structure has that same count, which stay whole on the slab but are arranged anew, and its energy is taken against the layer alone, as its own search arranged it, which needn't be the lowest way. What is added can squeeze the spectators into the rest of a small cell, which can cost more than on a wide face at this coverage. Only a metal atom that is added, bare or in a complex, may bond to spectators, and not if one of its ligands is their like. Any other bond to one counts as another species, and so as another step. Whether such a layer would form, or last at a process's temperature, isn't tested here.", "the_layer_alone_in_rev-vdW-DF2": {"copies_by_their_bonds": {"C to 1 Ni": 6, "C to 2 Si": 2, "C to 1 Ni and 3 Si; O to 1 Si": 2}, "it_rebuilds_the_face": "It moves atoms of the slab by up to about 0.8 Å."}, "known_errors": ["Against 9 binding energies of H, O and small molecules on Ru, Rh and Ir, derived from measurements, the mean absolute error was 0.33 eV (29% of the mean size) in rev-vdW-DF2, 0.49 (43%) in r²SCAN+rVV10, 0.33 (29%) in optB88-vdW and 0.29 (25%) in RPBE. In rev-vdW-DF2, all of them were too strong. RPBE's error is mostly that of NH₃ and two alkanes, which it binds too weakly or not at all. In rev-vdW-DF2, 7 differences between them of over 0.2 eV (0.61 on average) were 25% off, and 100% had the right sign. So rev-vdW-DF2 missed our pass mark (0.2 eV and 25%, with differences under 50% off and 85% right in sign). Trends between faces are barely tested. No measured case had a halogen, a precursor or a large ligand, or was on Mo or a compound.", "That check is of clean faces. Among spectators only two values were checked, water's binding among O on Ru and CO's barrier to burning among O on Rh (with 0.44 of a layer, against the measured 0.5), and the mean absolute error was 0.18 eV (20% of the mean size) in rev-vdW-DF2, 0.33 (37%) in r²SCAN+rVV10, 0.18 (21%) in optB88-vdW and 0.27 (30%) in RPBE. These are too few for a pass.", "A lower arrangement may exist. A fragment that is no step's reactant has seldom had such a start.", "Of 161 random states and tops on covered faces, a search twice as long from another seed found one lower by over 0.1 eV for 29 (18%), by 1.12 eV at most, and only a higher one for 25. It found one for 1 of the 2 that had none.", "In 14 random cases with no spin in the narrower cells, VASP's r²SCAN+rVV10 gave the saddles' heights over their two ends within 0.008 eV of this program's on average (1.0% of their mean size), and 0.04 eV at worst."], "search": "The learned potential PET-MAD relaxed 118 starts, and then 64 changes to the lowest. Some were set aside, as it bonded to a spectator (15 starts); a spectator rose out of contact with the slab (14 starts); one of the slab's atoms left its site (1 start); a spectator broke up (1 start). Another learned potential relaxed the lowest again. DFT relaxed 3 of the proposed structures.", "reaction": "CH4(g) → C* + 2 H2(g)", "its_energy_eV": {"covered": {"rev-vdW-DF2": 2.07, "r²SCAN+rVV10": 2.3, "optB88-vdW": 2.03, "RPBE": 2.31, "range": "0.28 eV, 13% of their mean size (0.27 eV without RPBE)", "signs": "agree"}, "clean": {"rev-vdW-DF2": 1.96, "r²SCAN+rVV10": 1.93, "optB88-vdW": 1.96, "RPBE": 2.26}}, "rise_from_the_clean_face_eV": {"rev-vdW-DF2": 0.11, "r²SCAN+rVV10": 0.37, "optB88-vdW": 0.07, "RPBE": 0.04, "range": "0.33 eV, 224% of their mean size (0.30 eV without RPBE)", "signs": "agree"}, "in_rev-vdW-DF2": {"bonded": "C to 1 Ni and 3 Si", "bonded_on_the_clean_face": "C to 1 Ni and 3 Si", "bonds_to_the_slab_Å": {"C1–Si(s)": [1.84, 1.85, 1.89], "C1–Ni(s)": [2.11]}, "bader_charge_e": -2.23, "work_function_eV": {"the_layer_alone": 5.61, "with_it": 5.8}, "wavenumbers_cm-1": "461 647 746", "to_the_nearest_spectators_Å": ["C1–C(l) 2.83", "C1–C(l) 3.04", "C1–C(l) 3.13"], "structure_Å": "C1 0.00 0.00 0.10; Ni(s) 0.51 -0.77 -1.79; Si(s) -1.59 0.23 -0.79; Si(s) 1.44 0.97 -0.55; Si(s) 0.59 -1.78 0.29; C(l) 2.34 -1.28 1.08; C(l) -0.92 -2.69 1.19; C(l) -1.91 2.25 1.14"}, "doubts": ["Some of these results are doubtful; see the notes after them."], "notes_on_the_results": {"doubts": ["C*, with the layer, moves an atom of the slab by about 1.31 Å, so it doesn't simply lie on the face as that was cut.", "C* on the clean face moves distant atoms of the slab by up to 0.46 Å, so its energy may include a change of the face itself."]}, "run_times": ["a search for a fragment's layers with the learned potential PET-MAD (132 atoms): 4,384 s on 16 vCPUs (AMD EPYC).", "anneals by molecular dynamics, and relaxations with a learned potential, and not DFT (110 atoms): 133 s on one shared H100.", "relaxations with a learned potential, and not DFT, 2 runs (110 to 111 atoms): 2 s each on one shared H100.", "rev-vdW-DF2 relaxation of a slab in our DFT code, 8 runs (110 to 111 atoms): 96 to 314 s each on 16 vCPUs (AMD EPYC, Intel Xeon).", "rev-vdW-DF2 single point on a slab in our DFT code, with a search for lower electronic states, 3 runs (110 to 111 atoms): 34 to 464 s each on 16 vCPUs (AMD EPYC, Intel Xeon).", "a search for a fragment's poses with the learned potential PET-MAD (91 atoms): 93 s on 16 vCPUs (AMD EPYC).", "a search for a fragment's poses among spectators with the learned potential PET-MAD (111 atoms): 949 s on 16 vCPUs (Intel Xeon).", "r²SCAN+rVV10 single point on a slab in our DFT code, with a search for lower electronic states, 2 runs (110 to 111 atoms): 146 to 182 s each on 16 vCPUs (AMD EPYC).", "optB88-vdW single point on a slab in our DFT code, with a search for lower electronic states, 2 runs (110 to 111 atoms): 49 to 83 s each on 16 vCPUs (AMD EPYC).", "RPBE single point on a slab in our DFT code, with a search for lower electronic states, 2 runs (110 to 111 atoms): 45 to 133 s each on 16 vCPUs (AMD EPYC, Intel Xeon).", "rev-vdW-DF2 force constants of an adsorbate by finite differences in our DFT code (111 atoms): 145 s on 16 vCPUs (Intel Xeon)."]}